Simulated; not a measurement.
{"formula": "Pb2O3", "space_group": "P2_1/c", "property": "the gap, split-off energies, and Rashba and valley splittings of an insulator", "method": {"name": "a study of the band edges with spin–orbit coupling, starting from the crystal as relaxed in r²SCAN", "program": "dft", "settings": {"functional": "r2SCAN"}, "run_in": "r²SCAN with spin–orbit coupling", "as_run": ["The DFT code calculated the crystal again in r²SCAN with spin–orbit coupling, self-consistently and with no atom moved."], "in_general": "The DFT code finds the band edges self-consistently with spin–orbit coupling, on the ground state's structure. A Rashba or other linear coefficient is half the slope at which the spins' branches part, from where time reversal joins them. In r²SCAN, split-off energies lie typically 5% under the measurements in Carrier and Wei (arXiv:cond-mat/0403409). One giant Rashba splitting matches Sakano's photoemission (arXiv:1205.3005). The gaps are too narrow. The DFT code gives the levels and spins. Our own scripts take their differences and slopes, and take the crystal field out of a split-off energy by Hopfield's model."}, "notes": ["The DFT code calculated the crystal again in r²SCAN with spin–orbit coupling, self-consistently and with no atom moved.", "The crystal has an inversion, which with time reversal keeps every level twofold, so no band's spins are split."], "values": {"band_gap_with_spin–orbit_coupling_in_r²SCAN_in_eV": 1.39, "split-off_energy_of_the_valence_edge_in_r²SCAN_in_eV": null, "spin_splitting_at_the_valence_edge_in_r²SCAN_in_meV": 0, "linear_coefficient_of_the_valence_edge's_spin_splitting_in_r²SCAN_in_eV_Å": 0, "share_of_Rashba's_pattern_in_the_valence_edge's_spins_in_r²SCAN_in_%": 0, "share_of_the_valence_edge's_spins_on_one_axis_in_r²SCAN_in_%": null, "overall_share_of_the_valence_edge's_spins_on_one_axis_in_r²SCAN_in_%": null, "split-off_energy_of_the_conduction_edge_in_r²SCAN_in_eV": null, "spin_splitting_at_the_conduction_edge_in_r²SCAN_in_meV": 0, "linear_coefficient_of_the_conduction_edge's_spin_splitting_in_r²SCAN_in_eV_Å": 0, "share_of_Rashba's_pattern_in_the_conduction_edge's_spins_in_r²SCAN_in_%": 0, "share_of_the_conduction_edge's_spins_on_one_axis_in_r²SCAN_in_%": null, "overall_share_of_the_conduction_edge's_spins_on_one_axis_in_r²SCAN_in_%": null, "valley_splitting_of_the_valence_edge_in_r²SCAN_in_meV": 0}, "structure": {"cell": {"a": 7.601, "b": 5.673, "c": 7.879, "beta": 113.02}, "sites": [["Pb", "4e", 0.0871, 0.2457, 0.1165], ["Pb", "4e", 0.3876, 0.7423, 0.8499], ["O", "4e", 0.0629, 0.0697, 0.3584], ["O", "4e", 0.1907, 0.5899, 0.551], ["O", "4e", 0.3677, 0.1272, 0.7621]], "relaxed_in": "r²SCAN", "starting_structure": "a calculated one from the Materials Project"}, "notes_on_the_results": {"notes": ["Band gap with the coupling: 1.39 eV, indirect, from a point near k = (0, 0.21, 0) to the zone-boundary point k = (0.5, 0, 0), against 1.41 eV without it. Here k is in the reciprocal axes of the conventional cell.", "Without the coupling, neither edge is a threefold level that lies clear of the other bands, so no split-off energy is given."]}, "run_times": {"this_calculation": ["r²SCAN+SOC single point with band energies (20 atoms, 36 k-points, with a search for the band edges over many further k-points): 12 s on 16 vCPUs (AMD EPYC)."]}}